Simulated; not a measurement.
{"property": "migration barrier of a dopant or an impurity", "host": "AlN", "host_structure": "wurtzite", "guest": "Mn", "defect": "interstitial Mn", "charge": 2, "unpaired_electrons": 5, "choice_of_charge": "A rough first look in r²SCAN tried the charges +3, +2, +1 and 0. This one was taken as the lowest of those over part of the gap. It needn't be the stable one at a given Fermi level.", "definition": "The highest point of the lowest path that was found on which the guest can travel without end in at least one direction, counted from the defect's lowest form (a form is a relaxed local minimum), at a fixed charge and spin. As for diffusion in equilibrium, the path needn't pass through that form, though a guest that starts there has to get out of it first. The guest may take a host atom's site while that atom stays beside it (within 3.3 Å for the lowest form, unless the path has a lower one, and about 4.7 Å on the way, or 0.3 Å more in the larger cell). It leaves out the energy to form the defect, and any trapping at others.", "method": "Plane-wave PAW DFT in our DFT code, on the host's r²SCAN lattice, with the supercell fixed and all atoms free. Forms were relaxed from many starts and joined by climbing-image elastic bands, in r²SCAN at 420 eV, in 96 sites with one mean-value k-point. The search then went on from its low forms and hops in 300 sites with the Γ point. In all it took 283 relaxations and 216 bands in r²SCAN. r²SCAN's barrier is from single points on the deciding structures, at 520 eV with one mean-value k-point. HSE06's adds to each of those the change from r²SCAN to HSE06 in the 96-site cell, where both relaxed the forms and the bands. HSE06 had no search of its own. The number of unpaired electrons was held, and a path on which it changes could be lower. A charged cell has a uniform background, and no correction, which would nearly cancel in a barrier. There is no zero-point, thermal, spin–orbit or added dispersion term.", "known_errors": "Against measured barriers of interstitials, r²SCAN missed 13 in covalent semiconductors, mostly silicon, by 0.11 eV on average (at worst 0.75 too low); 5 of H, Li and He in TiO₂, SnO₂ and In₂O₃ by 0.42 eV on average (at worst 1.15 too low); and 10 loosely measured ones, most in nitrides, by 0.43 eV on average (at worst 1.15 too low). HSE06 did about as well. None was of a halogen or in HfO₂, ZrO₂ or Al₂O₃, and a measured barrier can include trapping or be along a harder direction. The search can miss a lower form or path. A second one, with other random starts and twice the effort, moved 3 of 97 barriers by over 0.1 eV. VASP, on the same structures, came within 0.02 eV of 18 r²SCAN barriers of closed-shell defects in hosts with a gap, on average, and 0.11 at worst.", "migration_barrier_eV": {"r2SCAN": 1.24, "HSE06": 1.26}, "r2SCAN_barrier_is_for_travel": "within the (0 0 1) plane", "directions": {"about": "These are r²SCAN's as relaxed, and those by extent count from form A. Directions and planes are in the conventional cell, and stand for their equivalents, which together may span more dimensions than one path does. All but the lowest had a lighter search, and so are upper bounds.", "r2SCAN_barriers_by_extent_of_travel_eV": {"within the (0 0 1) plane": 1.24, "in all three dimensions": 1.64}}, "path": {"about": "Structures and energies here are r²SCAN's as relaxed, before the final single points, and energies count from form A. A letter stands for all of a form's copies by symmetry, and a hop may be taken either way. Up to five of the lowest forms are listed, with those on the path. Other atoms than those named may lie well off their sites.", "forms": {"A": {"r2SCAN_energy_eV": 0.0, "is": "Mn between the sites. Nearest to the guest are 1 N at 1.90 Å and 4 N at 2.21 to 2.24 Å."}, "B": {"r2SCAN_energy_eV": 0.17, "is": "Mn between the sites. Nearest to the guest are 3 N at 2.00 Å, 6 Al at 2.33 to 2.47 Å and at least 3 N at 2.41 Å."}, "C": {"r2SCAN_energy_eV": 0.78, "is": "Mn 0.5 Å from a site of Al, with a displaced Al atom 2.3 Å from it. Nearest to the guest are 1 N at 1.87 Å, 2 N at 2.08 Å and 1 Al at 2.34 Å."}, "D": {"r2SCAN_energy_eV": 0.91, "is": "Mn 0.4 Å from a site of Al, with a displaced Al atom 2.4 Å from it. Nearest to the guest are 4 N at 1.90 to 2.20 Å."}, "E": {"r2SCAN_energy_eV": 1.11, "is": "Mn 0.3 Å from a site of Al, with a displaced Al atom 2.5 Å from it. Nearest to the guest are 2 N at 1.96 Å and 2 N at 2.22 Å."}}, "hops": [{"hop": 1, "between": ["A", "B"], "largest_moves": "Al by 0.8 Å and Mn by 0.5 Å", "r2SCAN_energies_along_it_eV": [0.0, 0.12, 0.23, 0.2, 0.17]}, {"hop": 2, "between": ["A", "A"], "largest_moves": "Mn by 2.4 Å", "r2SCAN_energies_along_it_eV": [0.0, 0.54, 1.24, 0.9, 0.23, 0.0], "is_the_highest": true}], "a_sequence_of_hops_that_repeats": [1, 1, 2], "at_the_highest_saddle": "Nearest to the guest are 2 N at 1.82 to 1.96 Å and 1 Al at 2.24 Å."}, "other_spins_with_energies_over_this_lowest_form": [{"unpaired_electrons": 1, "lowest_form_eV": {"r2SCAN": 0.07, "HSE06": 0.43}, "top_of_its_path_eV": {"r2SCAN": 2.63, "HSE06": 3.06}}, {"unpaired_electrons": 3, "lowest_form_eV": {"r2SCAN_in_the_smaller_cell": 0.75}, "top_of_its_path_eV": {"r2SCAN_in_the_smaller_cell": 1.79}}], "r2SCAN_as_relaxed_by_sites_in_the_supercell_eV": {"96": 1.04, "300": 1.24, "96, for the larger cell's form and saddle": 1.04}, "structures": {"about": "The cells are the host's r²SCAN ones. The atoms are those within 4.5 Å of the guest, in Å from it, as r²SCAN relaxed them. The saddle needn't lie beside the lowest form.", "space_group": "P6_3mc (186)", "conventional_cell_ang": [[3.107, 0.0, 0.0], [-1.553, 2.69, 0.0], [0.0, 0.0, 4.978]], "supercell_ang": [[0.0, 0.0, 14.935], [15.533, 0.0, 0.0], [-7.767, 13.452, 0.0]], "lowest_form": ["Mn 0.00 0.00 0.00", "N 1.18 -0.68 1.33", "N -0.34 1.96 0.94", "N -1.87 -0.69 0.94", "N 1.14 1.12 -1.57", "N -0.40 -1.55 -1.57", "Al 1.29 -0.74 -1.86", "Al -0.43 2.15 -1.03", "Al -2.08 -0.70 -1.03", "Al 1.28 1.17 1.77", "Al -0.38 -1.69 1.77", "N -1.94 1.12 -1.53", "Al -1.96 1.13 1.62", "Al 2.73 2.00 -0.90", "Al -0.37 -3.37 -0.90", "N 2.74 2.01 1.00", "N -0.37 -3.38 1.00", "Al 2.76 -1.59 1.64", "N 2.83 -1.63 -1.63", "Al 1.17 1.23 -3.51", "Al -0.48 -1.63 -3.51", "N 1.19 1.15 3.60", "N -0.40 -1.61 3.60", "N 1.20 -0.69 -3.84", "Al -1.96 1.13 -3.44", "N -3.48 2.01 0.98", "Al -0.37 3.81 1.57", "N -1.92 1.11 3.49", "Al -3.48 -1.58 1.57", "Al -3.51 2.03 -0.92", "N -0.38 3.88 -1.54", "N -3.55 -1.61 -1.54", "Al 1.20 -0.69 4.09", "N 4.28 -0.69 0.98", "N 2.73 -3.36 0.98", "Al 4.30 -0.69 -0.91", "Al 2.74 -3.38 -0.91"], "highest_saddle": ["Mn 0.00 0.00 0.00", "N 0.00 0.70 1.68", "N 0.00 -1.07 -1.63", "Al 0.00 0.86 -2.06", "Al 0.00 -1.25 1.98", "N -1.50 -1.93 1.02", "N 1.50 -1.93 1.02", "Al -1.59 -2.01 -0.92", "Al 1.59 -2.01 -0.92", "N 1.58 1.64 -1.60", "N -1.58 1.64 -1.60", "Al -1.61 1.66 1.77", "Al 1.61 1.66 1.77", "Al 3.11 0.73 -0.89", "Al -3.11 0.73 -0.89", "N -3.07 0.73 1.02", "N 3.07 0.73 1.02", "N -3.10 -1.07 -1.48", "N 3.10 -1.07 -1.48", "Al -3.10 -1.06 1.63", "Al 3.10 -1.06 1.63", "Al 0.00 -1.21 -3.56", "Al 1.55 3.41 -0.88", "Al -1.55 3.41 -0.88", "N -1.55 3.39 1.02", "N 1.55 3.39 1.02", "N 0.00 -1.14 3.77", "N 0.00 0.75 -3.91", "Al 0.00 0.75 4.09", "N -1.61 1.66 3.64", "N 1.61 1.66 3.64", "Al 1.73 1.72 -3.56", "Al -1.73 1.72 -3.56", "N -1.55 -3.77 -1.48", "N 1.55 -3.77 -1.48", "Al -1.56 -3.77 1.61", "Al 1.56 -3.77 1.61"]}, "warnings_in_any_run_including_those_set_aside": {"cutoff_below_recommended": "The cutoff of 420 eV is below the recommended 500 eV.", "changed_spin": "The magnetic moment of an atom or the cell changed by 0.3 Bohr magnetons between two SCF runs.", "changed_orbitals": "An atom's p, d or f electrons moved to other orbitals or atoms between two SCF runs.", "barrier_in_doubt": "The path is highest at an end point, so it has no barrier, to the accuracy of force_tolerance.", "neb_end_point": "The last end point is at least 0.132 eV higher than another geometry on the same side of the energy maximum, so the barrier from this end point is underestimated.", "neb_electronic_states": "The barrier may be based on energies from two different electronic states.", "band_order_not_read": "Two electronic states cross at the path's highest point."}, "run_times": ["a first look at one charge, with several r²SCAN relaxations side by side, in our DFT code (97 atoms): 324 s on 16 vCPUs (AMD EPYC).", "a stretch of the search, which is many r²SCAN relaxations and elastic bands, in our DFT code, 11 runs (97 to 301 atoms): 260 to 7,710 s each on 16 vCPUs (AMD EPYC).", "r²SCAN single point, in our DFT code, 10 runs (97 atoms): 13 to 41 s each on 16 vCPUs (AMD EPYC).", "a stretch of the search, which is many r²SCAN relaxations and elastic bands, in our DFT code (97 atoms): 3,205 s on 32 vCPUs (AMD EPYC).", "r²SCAN single point, at the higher cutoff and on the finer mesh, in our DFT code, 5 runs (301 atoms): 92 to 287 s each on 16 vCPUs (AMD EPYC).", "relaxations in r²SCAN and then in HSE06, in our DFT code, 3 runs (97 atoms): 96 to 153 s each on 16 vCPUs (AMD EPYC).", "elastic bands in r²SCAN and then in HSE06, with their ends' relaxations, in our DFT code, 2 runs (97 atoms): 443 to 2,635 s each on 16 vCPUs (AMD EPYC).", "HSE06 single point, in our DFT code, 2 runs (97 atoms): 81 to 133 s each on 16 vCPUs (AMD EPYC)."]}